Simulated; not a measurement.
{"formula": "MgZnBi", "space_group": "C2/m", "property": "orbital make-up of the electronic states", "method": {"name": "r²SCAN+rVV10, with Löwdin's projections of the states", "program": "our DFT code", "known_error": "In our tests on 61 crystals, our DFT code and VASP agreed within 0.05 eV on a centre and 1 point on a share nine times in ten, but another choice of orbitals often changes a share by 10 to 60% of itself, and typically moves a centre by 0.1 eV, or by 0.3 for an early metal's d and 0.7 for a metal's p."}, "notes": ["Our DFT code projects the states on free atoms' orbitals, made orthogonal by Löwdin's method, and our own script averages over energy, so counts and shares are approximate.", "A shell's centre is the mean energy of the middle 80% of its filled states, over all its element's atoms, and its marks are the means around their 10% and 90% points. Its count includes its share of the bonds, so a formally empty shell has one too.", "In our tests against measurement (in arXiv:1505.05245 and arXiv:2007.11150), r²SCAN put the d states of Zn and Cd 1.6 to 3.2 eV too high.", "Energies are from the Fermi level, and states are counted down to −17 eV. A shell may have gaps between its marks, so its centre is a mean and needn't be a level. Weight in a distant band can pull a mark far out, and the centre too.", "Densities of states are of both spins, and are converged to about 5%, except beside narrow peaks and in dips. Those at the Fermi level are averaged over about 0.1 eV, so beside a steep edge they take in its tail.", "These states are calculated without spin–orbit coupling, which would split Bi 6p."], "caution": "Some of these results are doubtful; see the notes after them.", "values": {"filled_shells": {"Zn 3d": {"electrons_per_atom": 10.0, "centre_eV": -7.93, "lower_mark_eV": -8.3, "upper_mark_eV": -7.6}, "Bi 6s": {"electrons_per_atom": 1.9, "centre_eV": -11.12, "lower_mark_eV": -11.9, "upper_mark_eV": -6.6}, "Bi 6p": {"electrons_per_atom": 4.2, "centre_eV": -2.67, "lower_mark_eV": -5.4, "upper_mark_eV": -0.9}}, "states_at_the_fermi_level_per_eV_per_atom": 0.19, "mean_states_per_eV_per_atom_in_ranges_from_the_fermi_level": {"−1.5 to 0 eV": 0.32, "−0.3 to 0 eV": 0.16, "0 to 0.3 eV": 0.2, "0 to 1.5 eV": 0.35}, "shares_at_the_fermi_level_percent": {"Bi 6p": 38, "Bi 6s": 2, "Zn 3d": 1, "the rest": 60}, "states_at_the_fermi_level_per_eV_per_atom_of_its_element": {"Zn 3d": 0.003, "Bi 6s": 0.01, "Bi 6p": 0.21}}, "structure": {"cell": {"a": 9.423, "b": 4.342, "c": 7.301, "beta": 86.26}, "sites": [["Mg", "4i", 0.138, 0, 0.3697], ["Zn", "4i", 0.5588, 0, 0.6402], ["Bi", "4i", 0.1645, 0, 0.818]], "relaxed_in": "r²SCAN+rVV10", "starting_structure": "a calculated one from the Alexandria database"}, "ground_state": {"method": "r²SCAN+rVV10", "program": "our DFT code", "energy_above_hull_meV_per_atom": 131, "magnetic_order": "none"}, "notes_on_the_results": {"notes": ["Within 1.5 eV of the Fermi level the density of states, per eV and atom and averaged over about 0.1 eV, is highest (0.55) at +1.20 eV. Within 1.5 eV of the Fermi level it is lowest (0.15) at −0.20 eV.", "The rest of the states lies in shells that aren't named, such as most elements' outer s, or in no orbital, as between the atoms. At the Fermi level it is so large that the named shells are a poor description. Most metals' empty p shells aren't projected on, so their neighbours' counts and shares take in part of that weight.", "The remaining notes are on the crystal's structure and ground state.", "The crystal's relaxation moved far from the starting structure."]}, "run_times": {"this_property": ["Our DFT code, r²SCAN+rVV10 single point with density of states (6 atoms, 405 k-points, 2,601-point k-mesh for the density of states): 18 s on 16 vCPUs (AMD EPYC)."]}}